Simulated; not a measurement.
{"material": "amorphous La₂O₃", "defect": "Co in place of La", "method": "These results are calculated by density functional theory, in the hybrid HSE06 unless a key names another functional. The film is modelled by 6 periodic cells, with no surface, which were chosen from 9 for a low energy and a wide gap. First the learned potential PET-MAD-S 1.6 quenched them from the melt at about 400 K/ps, with springs to keep hot anions from pairing. r²SCAN then aged each by keeping whichever of over 100 local disturbances lowered it, and r²SCAN+rVV10 relaxed it to zero stress. Plain r²SCAN then relaxed its atoms once more. Each site is a random La atom of a cell. The film only relaxes about the defect, and isn't melted or annealed with it, so an impurity that was there during growth may be bonded otherwise. Our plane-wave PAW DFT code relaxed each charge at fixed volume and spin, first in r²SCAN (500 eV) from distorted starts and from the neighbouring charges' structures, and then in HSE06 (450 eV) from the best of those, at Γ. Spin–orbit coupling and zero-point motion are left out. Charged cells have Kumagai and Oba's correction, and vertical levels that of Gake et al., both in our own code, with the film's dielectric constants from perturbation theory in r²SCAN, at Γ in one to three of its cells.", "known_error": "In our tests, mostly on vacancies, H and main-group guests in oxides and nitrides, a site's thermodynamic level in HSE06 moved by 0.05 eV in VASP at the same structures (root mean square), by 0.2 in a cell four times as large, and by 0.2 with 60% more starts, which moved a mean of six sites by 0.1. Most hardly moved, and a few by 1 eV or more. Those starts moved HSE06's vertical levels by 0.4 eV, and formation energies in both HSE06 and r²SCAN by 0.2, apart from two sites in Si₃N₄. Where we compared them, HSE06's gaps of such cells lay from about 1.5 eV under measured ones (SiO₂ and AlN) to about 1 over (Nb₂O₅), so whether a level near an edge is in a real film's gap isn't settled.", "check_against_measurements": "In HSE06, eleven vertical levels in amorphous oxides were 0.9 eV from measured absorption, photoemission and detrapping energies (root mean square), which misses our bar of 0.6, though an absorption also has the attraction that these leave out. The error in a change was 1.2 eV, against 2.1 for predicting none. HSE06's thermodynamic levels in two silicate glasses failed against redox potentials in melts: under 80% of pairs were in order, and changes were worse than predicting none. A melt compensates each charge and these cells don't, and the errors follow the defect's charge, by about 1 eV for each unit.", "definitions": "A level is the Fermi level at which two relaxed charges are equal in energy, whatever barrier lies between them. A vertical level keeps the atoms of its first charge, and has no attraction between electron and hole. Each method's edges are its own highest filled and lowest empty levels of the same cell with nothing added. They can be tail states, and they and the film's own traps can lie on the miscoordinated atoms that a fast quench leaves. U is the level at which a charge gains an electron less that at which it loses one. It is given only at sites where every carrier is on or beside the defect, and the spin on the Co changes in both steps with no bond between anions made or broken, so its mean needn't be the difference of the mean levels. A carrier counts as spread if under about half of it lies in a sphere of 15 atoms' volume. So small a cell can't hold a shallow, hydrogen-like state. A state with no unpaired electron is spin-restricted. Each method has its own state of each charge, which is the lowest that it found, except that one with a spread carrier has to be 0.7 eV lower to count, and one with a carrier trapped elsewhere 0.5 eV. Charges that weren't tried can be lower, as the film itself can trap further carriers. A bond is any contact within 0.45 Å of the covalent radii's sum that no third atom bridges at over 80°. Formation energies have the Fermi level at the method's own valence edge, and exchange atoms with fcc Co and double hcp La. They leave out what the glass itself gained, where undoing the defect shows a gain. If the Co held all the change, its formal valence would be the charge plus 3. An atom's spin or share is that in its Voronoi cell.", "charges_tried": ["+1", "0", "−1", "−2"], "site": "2 of 6", "place_angstrom": [0.9, 1.71, 1.1], "bonds_of_the_La_that_was_there_in_r2scan": "O at 2.28, O at 2.35, O at 2.38, O at 2.41, O at 2.76, O at 2.81 Å", "the_host_cells_atoms_by_number_of_bonds_in_r2scan": {"La": {"5": 3, "6": 22, "7": 17}, "O": {"3": 2, "4": 45, "5": 16}}, "structure_before_relaxing_made_from_the_r2scan_host": {"lattice_angstrom": [[12.335, 0.01, 0.877], [-0.002, 11.913, -0.196], [0.878, -0.191, 12.396]], "positions_angstrom": {"La1": [11.72, 5.11, 2.46], "La2": [-0.55, 11.29, 6.89], "La3": [11.91, 8.24, 10.0], "La4": [2.47, 1.95, 6.88], "La5": [9.35, 4.81, 5.57], "La6": [5.28, 7.83, 4.28], "La7": [2.35, 6.82, 10.93], "La8": [1.89, 8.21, 2.51], "La9": [5.73, 7.85, 12.79], "La10": [8.53, 6.84, 8.87], "La11": [2.26, 8.27, 6.53], "La12": [7.99, 1.18, 5.45], "La13": [11.58, 1.24, 11.37], "La14": [8.39, 9.95, 6.96], "La15": [6.01, 4.24, 5.28], "La16": [12.45, 4.73, 8.74], "La17": [10.78, 10.87, 4.15], "La18": [6.68, 4.96, 1.93], "La19": [8.9, 7.6, 3.57], "La20": [12.09, 2.6, 5.4], "La21": [7.6, 1.67, 12.26], "La22": [9.28, 2.29, 2.24], "La23": [8.81, 10.61, 10.52], "La24": [4.78, 1.64, 3.23], "La25": [5.71, 0.94, 9.25], "La26": [4.99, 11.0, 5.89], "La27": [4.18, 5.23, 8.03], "La28": [11.47, 10.15, 0.89], "La29": [1.86, 11.37, 3.78], "La30": [7.36, 10.86, 2.18], "La31": [6.46, 4.61, 10.71], "La32": [4.02, 11.33, 0.02], "La33": [5.31, 8.68, 8.92], "La34": [8.42, 8.11, 0.33], "La35": [2.36, 10.85, 9.66], "La36": [3.16, 4.82, 1.18], "La37": [2.68, 2.66, 10.33], "La38": [10.42, 4.86, 11.69], "La39": [9.26, 2.66, 8.71], "La40": [11.43, 7.8, 6.16], "La41": [2.6, 4.99, 4.57], "O42": [13.7, 0.99, 9.83], "O43": [10.68, 9.62, 11.58], "O44": [9.04, 0.3, 3.48], "O45": [5.75, 0.48, 1.49], "O46": [4.12, 3.51, 6.28], "O47": [9.9, 0.02, 6.37], "O48": [3.83, 12.54, 10.68], "O49": [4.22, 10.81, 8.15], "O50": [10.41, 9.34, 8.23], "O51": [6.82, 8.51, 2.63], "O52": [7.16, 2.91, 3.63], "O53": [9.44, 6.22, 1.58], "O54": [1.07, 9.84, 7.94], "O55": [4.53, 5.93, 11.65], "O56": [6.68, -0.18, 10.95], "O57": [13.6, 3.72, 6.82], "O58": [6.92, 11.98, 7.09], "O59": [12.28, 0.83, 3.84], "O60": [8.77, 4.7, 9.81], "O61": [4.46, 9.42, 14.0], "O62": [2.85, 0.79, 2.04], "O63": [1.49, 7.08, 4.57], "O64": [8.97, 3.46, 13.06], "O65": [13.6, 8.9, 11.7], "O66": [9.36, 6.72, 6.78], "O67": [0.82, 0.82, 5.74], "O68": [2.44, 3.52, 12.39], "O69": [7.61, 9.08, 9.07], "O70": [3.99, 6.8, 2.36], "O71": [4.2, 6.32, 5.82], "O72": [7.81, 3.28, 6.62], "O73": [9.55, 9.46, 2.18], "O74": [2.21, 4.11, 8.59], "O75": [9.97, 7.04, 10.69], "O76": [10.15, 0.45, 9.63], "O77": [0.04, 12.14, -0.8], "O78": [4.74, 3.26, 9.47], "O79": [6.17, 6.3, 8.95], "O80": [8.75, 0.69, 0.34], "O81": [6.63, 6.41, 0.06], "O82": [4.5, 4.07, 3.35], "O83": [7.11, 6.02, 4.21], "O84": [11.06, 3.02, 0.91], "O85": [7.36, 2.37, 10.06], "O86": [0.24, 6.95, 7.19], "O87": [5.2, 3.7, 0.49], "O88": [6.73, 9.67, 0.01], "O89": [1.15, 6.62, 0.94], "O90": [3.41, 9.48, 4.81], "O91": [10.41, 3.51, 3.92], "O92": [3.61, 9.33, -1.38], "O93": [6.29, -0.03, 4.3], "O94": [11.18, 3.22, 10.17], "O95": [3.25, 7.37, 8.6], "O96": [12.62, 5.98, 11.01], "O97": [12.51, -1.95, 6.03], "O98": [9.59, 9.13, 5.15], "O99": [1.11, 3.88, 2.87], "O100": [6.24, 9.04, 6.2], "O101": [10.73, 3.74, 7.1], "O102": [12.7, 9.93, 2.89], "O103": [10.87, 6.38, 4.28], "O104": [3.54, 0.73, 5.07], "Co105": [0.9, 1.71, 1.1]}}, "gap_in_hse06_ev": 4.82, "gap_in_r2scan_ev": 3.8, "levels": [{"charges": "+1/0", "above_valence_edge_in_hse06_ev": 0.85, "below_conduction_edge_in_hse06_ev": 3.97, "above_valence_edge_in_r2scan_ev": 0.69}, {"charges": "0/−1", "above_valence_edge_in_hse06_ev": 2.06, "below_conduction_edge_in_hse06_ev": 2.77, "above_valence_edge_in_r2scan_ev": 1.68}, {"charges": "−1/−2", "above_valence_edge_in_hse06_ev": 3.75, "below_conduction_edge_in_hse06_ev": 1.07, "above_valence_edge_in_r2scan_ev": 2.85}], "vertical_levels": [{"from_charge": "+1", "to_charge": "0", "above_valence_edge_in_hse06_ev": 1.92, "below_conduction_edge_in_hse06_ev": 2.9}, {"from_charge": "0", "to_charge": "−1", "above_valence_edge_in_hse06_ev": 3.31, "below_conduction_edge_in_hse06_ev": 1.51}, {"from_charge": "−1", "to_charge": "0", "above_valence_edge_in_hse06_ev": 0.77, "below_conduction_edge_in_hse06_ev": 4.06}, {"from_charge": "−2", "to_charge": "−1", "above_valence_edge_in_hse06_ev": 1.64, "below_conduction_edge_in_hse06_ev": 3.19}], "u_by_charge_in_hse06_ev": {"0": 1.21, "−1": 1.69}, "states_in_hse06": [{"charge": "+1", "unpaired_electrons": 5, "carriers": "on or beside the defect", "lowest_of_the_charges_tried_at_fermi_levels": "below 0.85 eV", "formation_energy_in_r2scan_ev": 5.04, "correction_included_in_hse06_ev": -0.04, "bonds_of_the_added_Co": "O at 1.76, O at 1.78, O at 1.79, O at 1.85 Å", "atoms_with_most_spin": [{"atom": "Co105", "spin": 3.23}, {"atom": "O62", "spin": 0.51, "from_the_added_atom_angstrom": 1.8, "bonds": "Co at 1.76, La at 2.68, La at 2.81, La at 3.03 Å"}, {"atom": "O77", "spin": 0.43, "from_the_added_atom_angstrom": 1.8, "bonds": "Co at 1.79, La at 2.54, La at 2.82, La at 2.93 Å"}, {"atom": "O59", "spin": 0.42, "from_the_added_atom_angstrom": 1.8, "bonds": "Co at 1.78, La at 2.53, La at 2.60, La at 2.66 Å"}], "other_minima": [{"uncorrected_energy_over_this_in_hse06_ev": 0.36, "unpaired_electrons": 3}], "unpaired_electrons_tried_in_either_method": [1, 3, 5], "starts": {"HSE06": 3, "r²SCAN": 29}, "largest_force_ev_per_angstrom": 0.009, "relaxed_positions_of_atoms_that_moved_over_0.15_angstrom": {"La1": [11.74, 5.37, 2.39], "La6": [5.34, 7.81, 4.43], "La7": [2.29, 6.66, 11.0], "La9": [5.74, 7.92, 13.01], "La11": [2.41, 8.3, 6.75], "La13": [11.54, 1.14, 11.1], "La15": [5.9, 4.21, 5.46], "La16": [12.49, 4.66, 8.61], "La18": [7.02, 4.9, 2.04], "La20": [12.31, 2.77, 5.11], "La22": [9.83, 2.12, 2.01], "La25": [5.64, 1.35, 9.25], "La27": [4.16, 4.99, 8.3], "La28": [11.55, 9.64, 0.83], "La29": [2.04, 11.23, 3.96], "La31": [6.52, 4.75, 10.94], "La32": [4.01, 11.4, -0.17], "La33": [5.32, 8.52, 9.08], "La35": [2.31, 10.79, 9.5], "La37": [2.39, 2.73, 10.73], "La38": [10.56, 4.74, 11.59], "La41": [2.53, 5.33, 4.55], "O42": [13.47, 0.75, 9.67], "O46": [4.62, 2.95, 7.1], "O48": [3.76, 12.57, 10.39], "O49": [3.95, 10.15, 7.97], "O50": [10.49, 9.34, 8.08], "O52": [6.87, 2.85, 3.79], "O54": [0.99, 9.8, 7.77], "O55": [4.57, 6.15, 11.97], "O56": [6.65, -0.03, 10.93], "O57": [13.81, 3.75, 6.76], "O59": [11.9, 1.13, 3.23], "O61": [4.38, 9.53, 14.07], "O62": [2.4, 0.75, 1.77], "O63": [1.51, 7.41, 4.57], "O64": [9.18, 3.36, 13.18], "O65": [13.62, 8.84, 11.41], "O66": [9.64, 6.53, 6.93], "O67": [0.8, 0.88, 5.47], "O68": [2.22, 4.5, 12.24], "O70": [3.68, 6.78, 2.52], "O71": [4.35, 6.1, 5.94], "O74": [2.13, 3.74, 8.68], "O76": [10.03, 0.41, 9.47], "O77": [0.2, 11.93, -0.54], "O78": [4.55, 3.53, 10.15], "O79": [6.18, 6.19, 9.07], "O80": [8.75, 0.68, 0.19], "O81": [6.62, 6.42, 0.25], "O82": [4.25, 3.95, 3.67], "O83": [7.21, 5.93, 4.32], "O84": [11.14, 3.0, 0.29], "O85": [7.3, 2.53, 10.12], "O86": [0.4, 6.89, 7.13], "O87": [5.32, 3.71, 0.76], "O89": [0.45, 7.53, 0.76], "O91": [10.51, 3.63, 3.7], "O92": [3.78, 9.39, -1.28], "O94": [11.14, 3.14, 9.93], "O95": [3.3, 7.15, 8.73], "O96": [12.55, 5.91, 10.86], "O97": [12.47, -1.82, 5.81], "O99": [1.15, 4.46, 2.84], "O100": [6.38, 9.07, 6.07], "O101": [10.91, 3.59, 6.86], "O102": [12.86, 10.53, 2.76], "Co105": [0.75, 0.28, 1.34]}}, {"charge": "0", "unpaired_electrons": 4, "carriers": "on or beside the defect", "lowest_of_the_charges_tried_at_fermi_levels": "above 0.85 eV and below 2.06 eV", "formation_energy_in_r2scan_ev": 5.74, "bonds_of_the_added_Co": "O at 1.80, O at 1.84, O at 1.91, O at 1.97 Å", "atoms_with_most_spin": [{"atom": "Co105", "spin": 3.06}, {"atom": "O62", "spin": 0.32, "from_the_added_atom_angstrom": 1.8, "bonds": "Co at 1.80, La at 2.67, La at 2.70, La at 2.83 Å"}, {"atom": "O77", "spin": 0.26, "from_the_added_atom_angstrom": 1.8, "bonds": "Co at 1.84, La at 2.47, La at 2.81, La at 2.83 Å"}, {"atom": "O59", "spin": 0.17, "from_the_added_atom_angstrom": 1.9, "bonds": "Co at 1.91, La at 2.42, La at 2.52, La at 2.55 Å"}], "unpaired_electrons_tried_in_either_method": [0, 2, 4], "starts": {"HSE06": 3, "r²SCAN": 25}, "largest_force_ev_per_angstrom": 0.019, "relaxed_positions_of_atoms_that_moved_over_0.15_angstrom": {"La1": [11.73, 5.39, 2.4], "La7": [2.29, 6.67, 11.01], "La8": [1.86, 8.36, 2.47], "La9": [5.76, 7.9, 13.0], "La11": [2.39, 8.33, 6.75], "La13": [11.55, 1.12, 11.12], "La15": [5.87, 4.21, 5.44], "La16": [12.48, 4.66, 8.6], "La18": [7.07, 4.87, 2.04], "La20": [12.29, 2.74, 5.08], "La22": [9.94, 2.06, 2.03], "La25": [5.63, 1.33, 9.29], "La27": [4.15, 5.0, 8.3], "La28": [11.58, 9.69, 0.86], "La29": [1.98, 11.28, 3.94], "La31": [6.52, 4.73, 10.95], "La32": [4.0, 11.39, -0.12], "La33": [5.31, 8.53, 9.08], "La37": [2.37, 2.74, 10.74], "La38": [10.56, 4.73, 11.59], "La41": [2.5, 5.34, 4.55], "O42": [13.48, 0.77, 9.69], "O46": [4.6, 2.97, 7.1], "O48": [3.75, 12.57, 10.44], "O49": [3.93, 10.17, 7.98], "O52": [6.82, 2.85, 3.8], "O54": [0.98, 9.81, 7.8], "O55": [4.59, 6.14, 11.97], "O57": [13.79, 3.76, 6.76], "O59": [11.87, 1.11, 3.34], "O62": [2.47, 0.74, 1.91], "O63": [1.48, 7.43, 4.56], "O64": [9.23, 3.33, 13.19], "O65": [13.63, 8.83, 11.43], "O66": [9.65, 6.51, 6.96], "O67": [0.79, 0.89, 5.51], "O68": [2.24, 4.5, 12.24], "O70": [3.69, 6.77, 2.52], "O71": [4.33, 6.11, 5.93], "O74": [2.12, 3.76, 8.69], "O76": [10.02, 0.41, 9.49], "O77": [0.1, 11.92, -0.55], "O78": [4.55, 3.52, 10.14], "O79": [6.17, 6.19, 9.08], "O80": [8.76, 0.65, 0.19], "O81": [6.65, 6.4, 0.24], "O82": [4.19, 3.94, 3.66], "O83": [7.21, 5.92, 4.32], "O84": [11.19, 3.01, 0.27], "O85": [7.31, 2.52, 10.13], "O86": [0.41, 6.89, 7.13], "O87": [5.34, 3.71, 0.77], "O89": [0.47, 7.52, 0.77], "O91": [10.48, 3.65, 3.69], "O92": [3.78, 9.39, -1.28], "O94": [11.14, 3.13, 9.93], "O95": [3.29, 7.16, 8.72], "O96": [12.56, 5.91, 10.87], "O97": [12.44, -1.8, 5.86], "O99": [1.13, 4.47, 2.84], "O100": [6.36, 9.07, 6.06], "O101": [10.89, 3.58, 6.86], "O102": [12.86, 10.48, 2.79], "O103": [10.84, 6.53, 4.28], "Co105": [0.83, 0.32, 1.3]}}, {"charge": "−1", "unpaired_electrons": 3, "carriers": "on or beside the defect", "lowest_of_the_charges_tried_at_fermi_levels": "above 2.06 eV and below 3.75 eV", "formation_energy_in_r2scan_ev": 7.41, "correction_included_in_hse06_ev": 0.16, "bonds_of_the_added_Co": "O at 1.94, O at 1.99, O at 2.02, O at 2.07 Å", "atoms_with_most_spin": [{"atom": "Co105", "spin": 2.68}], "other_minima": [{"uncorrected_energy_over_this_in_hse06_ev": 0.18, "unpaired_electrons": 3}, {"uncorrected_energy_over_this_in_hse06_ev": 0.32, "unpaired_electrons": 3}], "unpaired_electrons_tried_in_either_method": [1, 3], "starts": {"HSE06": 4, "r²SCAN": 22}, "largest_force_ev_per_angstrom": 0.014, "relaxed_positions_of_atoms_that_moved_over_0.15_angstrom": {"La1": [11.72, 5.41, 2.4], "La7": [2.29, 6.66, 11.02], "La8": [1.83, 8.36, 2.47], "La9": [5.77, 7.91, 13.01], "La11": [2.4, 8.34, 6.75], "La13": [11.57, 1.08, 11.14], "La15": [5.87, 4.2, 5.42], "La16": [12.49, 4.66, 8.61], "La18": [7.09, 4.87, 2.05], "La20": [12.29, 2.75, 5.07], "La22": [9.96, 2.07, 2.05], "La25": [5.64, 1.32, 9.3], "La27": [4.16, 4.99, 8.3], "La28": [11.6, 9.77, 0.85], "La29": [2.01, 11.3, 3.88], "La31": [6.53, 4.73, 10.95], "La33": [5.29, 8.54, 9.13], "La37": [2.37, 2.73, 10.75], "La38": [10.57, 4.71, 11.58], "La41": [2.5, 5.35, 4.56], "O42": [13.47, 0.76, 9.63], "O46": [4.61, 2.99, 7.09], "O48": [3.75, 12.58, 10.43], "O49": [3.95, 10.15, 7.98], "O52": [6.84, 2.87, 3.78], "O54": [0.98, 9.8, 7.81], "O55": [4.6, 6.14, 11.97], "O56": [6.63, -0.03, 10.96], "O57": [13.8, 3.77, 6.77], "O59": [11.84, 1.15, 3.36], "O62": [2.64, 0.75, 1.99], "O63": [1.48, 7.43, 4.58], "O64": [9.24, 3.34, 13.18], "O65": [13.63, 8.82, 11.43], "O66": [9.59, 6.57, 6.91], "O67": [0.8, 0.91, 5.48], "O68": [2.25, 4.48, 12.24], "O70": [3.7, 6.76, 2.53], "O71": [4.34, 6.1, 5.93], "O74": [2.13, 3.75, 8.7], "O76": [10.03, 0.4, 9.49], "O77": [0.08, 11.91, -0.74], "O78": [4.57, 3.52, 10.15], "O79": [6.18, 6.2, 9.09], "O81": [6.66, 6.4, 0.24], "O82": [4.19, 3.94, 3.66], "O83": [7.22, 5.92, 4.32], "O84": [11.19, 3.02, 0.27], "O85": [7.33, 2.52, 10.13], "O86": [0.39, 6.89, 7.14], "O87": [5.35, 3.71, 0.76], "O89": [0.49, 7.48, 0.77], "O91": [10.47, 3.67, 3.69], "O92": [3.76, 9.41, -1.24], "O94": [11.15, 3.13, 9.93], "O95": [3.3, 7.16, 8.72], "O96": [12.56, 5.9, 10.88], "O97": [12.45, -1.79, 5.88], "O99": [1.13, 4.48, 2.84], "O100": [6.41, 9.09, 6.01], "O101": [10.9, 3.62, 6.88], "O102": [12.85, 10.41, 2.81], "O103": [10.86, 6.55, 4.27], "Co105": [0.82, 0.36, 1.29]}}, {"charge": "−2", "unpaired_electrons": 2, "carriers": "on or beside the defect", "lowest_of_the_charges_tried_at_fermi_levels": "above 3.75 eV", "formation_energy_in_r2scan_ev": 10.26, "correction_included_in_hse06_ev": 0.46, "bonds_of_the_added_Co": "O at 1.81, O at 1.83, La at 3.39 Å", "atoms_with_most_spin": [{"atom": "Co105", "spin": 1.97}], "other_minima": [{"uncorrected_energy_over_this_in_hse06_ev": 0.09, "unpaired_electrons": 2}, {"uncorrected_energy_over_this_in_hse06_ev": 0.43, "unpaired_electrons": 2, "carriers": "some trapped elsewhere in the film"}, {"uncorrected_energy_over_this_in_hse06_ev": 0.43, "unpaired_electrons": 4, "carriers": "some trapped elsewhere in the film"}], "unpaired_electrons_tried_in_either_method": [0, 2, 4], "starts": {"HSE06": 5, "r²SCAN": 25}, "largest_force_ev_per_angstrom": 0.007, "relaxed_positions_of_atoms_that_moved_over_0.15_angstrom": {"La1": [11.76, 5.25, 2.3], "La5": [9.48, 4.78, 5.49], "La6": [5.41, 7.77, 4.46], "La7": [2.27, 6.64, 10.97], "La9": [5.7, 7.9, 12.95], "La11": [2.32, 8.42, 6.73], "La15": [6.01, 4.13, 5.43], "La18": [6.72, 4.87, 2.08], "La20": [12.36, 2.81, 5.15], "La22": [9.43, 2.29, 2.17], "La25": [5.69, 1.23, 9.25], "La27": [4.21, 5.03, 8.22], "La28": [11.62, 9.72, 0.93], "La29": [1.82, 11.54, 3.63], "La31": [6.54, 4.71, 10.9], "La33": [5.28, 8.59, 9.07], "La37": [2.51, 2.66, 10.61], "La41": [2.67, 5.31, 4.5], "O46": [4.66, 2.98, 7.0], "O48": [3.82, 12.55, 10.5], "O49": [3.93, 10.26, 7.98], "O55": [4.55, 6.11, 11.88], "O57": [13.91, 3.82, 6.76], "O62": [3.02, 0.78, 2.13], "O63": [1.52, 7.31, 4.66], "O65": [13.63, 8.81, 11.48], "O66": [9.54, 6.58, 6.87], "O67": [0.78, 0.98, 5.64], "O68": [2.2, 4.39, 12.15], "O70": [3.79, 6.7, 2.48], "O71": [4.5, 5.97, 5.92], "O72": [7.98, 3.28, 6.62], "O74": [2.2, 3.87, 8.67], "O77": [-0.02, 11.95, -0.83], "O78": [4.62, 3.46, 10.04], "O79": [6.18, 6.23, 9.08], "O81": [6.59, 6.41, 0.23], "O82": [4.53, 3.99, 3.57], "O83": [7.26, 5.92, 4.31], "O84": [10.86, 3.22, 0.51], "O87": [5.19, 3.66, 0.65], "O89": [0.6, 7.31, 0.76], "O90": [3.62, 9.32, 4.94], "O91": [10.59, 3.6, 3.76], "O92": [3.74, 9.43, -1.29], "O94": [11.19, 3.21, 10.01], "O95": [3.3, 7.2, 8.61], "O96": [12.53, 5.94, 10.85], "O97": [12.43, -1.81, 6.01], "O99": [1.27, 4.44, 2.81], "O101": [10.94, 3.68, 6.94], "Co105": [0.06, 0.65, 1.07]}}]}